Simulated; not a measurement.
{"formula": "Zr5Pt", "space_group": "Cmmm", "property": "relaxed structure and formation energy", "method": {"name": "r²SCAN", "program": "dft", "known_error": "On alloys and other crystals with few anions or none in our tests, it missed measured formation enthalpies by 0.05 eV per atom and volumes by 1.5% on average. Its competing phases and elements may have used any of our builds. Put on one zero, their energies agreed within 0.13 meV per atom in nine of ten, but about one magnetic run in fifty ended in another state."}, "notes": ["A learned potential took the relaxation's first steps, and DFT finished it. No distortion of lower symmetry was looked for, except any that an order of spins or orbitals brings, so the crystal may be unstable against one.", "The values with spin–orbit coupling rest on a further run, with no atom moved. All the others leave it out.", "The hull is built from a list of measured and predicted phases of these elements, in the same method. Most of those were relaxed by a learned potential and then loosely by DFT, which in a few left the potential's cell as it was.", "In our tests the cohesive energies of 22 transition metals missed by 0.4 eV per atom on average, and a compound carries its elements' errors in proportion.", "The states at the Fermi level are averaged over about 0.1 eV.", "A label such as Zr1 counts that element's sites, in the structure's order.", "The formation energy is relative to ω-Zr (lower in r²SCAN than its usual form) and fcc Pt."], "structure": {"cell": {"a": 4.751, "b": 14.827, "c": 3.628}, "sites": [["Zr", "2a", 0, 0, 0], ["Zr", "4i", 0, 0.3512, 0], ["Zr", "4j", 0, 0.1774, 0.5], ["Pt", "2c", 0.5, 0, 0.5]], "relaxed_in": "r²SCAN", "before_relaxation": {"source": "a calculated one from the Alexandria database", "space_group": "Cmmm", "cell": {"a": 4.779, "b": 14.796, "c": 3.634}, "sites": [["Zr", "2a", 0, 0, 0], ["Zr", "4i", 0, 0.3497, 0], ["Zr", "4j", 0, 0.1762, 0.5], ["Pt", "2c", 0.5, 0, 0.5]]}}, "values": {"formation_energy_eV_per_atom": -0.334, "energy_above_hull_meV_per_atom": 86, "cohesive_energy_eV_per_atom": 6.02, "band_gap_eV": 0.0, "states_at_fermi_level_per_eV_per_atom": 0.86, "unenhanced_sommerfeld_coefficient_mJ_per_K2_per_mol_of_atoms": 2.02, "density_g_per_cm3": 8.46, "volume_Å3_per_atom": 21.3, "magnetic_order": "none", "formation_energy_with_spin_orbit_eV_per_atom": -0.333, "band_gap_with_spin_orbit_eV": 0.0, "states_at_fermi_level_with_spin_orbit_per_eV_per_atom": 0.86, "dimensions_of_bonding": 3, "is_polar": false, "nearest_neighbours_Å": {"Zr–Pt": 2.86, "Zr–Zr": 3.02}, "neighbours": {"Zr1": "4 Pt at 2.99 Å and 10 Zr (4 at 3.20, 4 at 3.24 and 2 at 3.63 Å)", "Zr2": "2 Pt at 2.86 Å and 10 Zr at 3.02 to 3.63 Å", "Zr3": "12 Zr (10 at 3.02 to 3.21 and 2 at 3.63 Å) and 2 Pt at 3.54 Å", "Pt": "8 Zr (4 at 2.86 and 4 at 2.99 Å) [cube]"}, "shortest_distances_of_other_pairs_Å": {"Pt–Pt": 3.63}, "lowest_mixture_of_other_formulas": [{"formula": "Zr3Pt", "space_group": "I-42m", "share_of_atoms": 0.667, "formation_energy_eV_per_atom": -0.63, "structure_is_from": "our own calculations"}, {"formula": "Zr", "share_of_atoms": 0.333}], "energy_above_that_mixture_meV_per_atom": 86}, "notes_on_the_results": {"notes": ["Another structure of this formula, one from Alexandria in space group P4/mmm, lies 13 meV per atom below the crystal. That structure has a formation energy of −0.347 eV per atom and 21.6 Å³ per atom, and is listed with 6 atoms in its primitive cell. On its own mesh of k-points, that structure's gap is zero in r²SCAN.", "No lower state came from starting with parallel or opposed spins."]}, "run_times": {"relaxation_and_ground_state": ["The learned potential PET-MAD, first guess at the structure, which DFT may not use (6 atoms): 16 s on 4 vCPUs (AMD EPYC).", "r²SCAN single point, 18 runs: from 9 s (6 atoms, 280 k-points, light settings) to 34 s (6 atoms, 280 k-points, spin-polarised, light settings) on 4 vCPUs (Intel Xeon), summing to 5.3 min.", "r²SCAN relaxation (6 atoms, 288 k-points, 9 steps): 52 s on 4 vCPUs (Intel Xeon).", "r²SCAN single point with band energies (6 atoms, 336 k-points, bands at 302 k-points): 9 s on 16 vCPUs (Intel Xeon).", "r²SCAN single point with density of states (6 atoms, 140 k-points, 1,120-point k-mesh for the density of states): 16 s on 4 vCPUs (Intel Xeon).", "r²SCAN+SOC single point with density of states (6 atoms, 140 k-points, 1,120-point k-mesh for the density of states): 11 s on 16 vCPUs (AMD EPYC).", "Together these used 32 vCPU-minutes."]}}